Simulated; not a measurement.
{"formula": "ZrSi2", "space_group": "Pnma", "property": "relaxed structure and formation energy", "method": {"name": "r²SCAN", "program": "dft", "known_error": "On alloys and other crystals with few anions or none in our tests, it missed measured formation enthalpies by 0.05 eV per atom and volumes by 1.5% on average. Its competing phases and elements may have used one too. Put on one zero, their energies agreed within 0.13 meV per atom in nine of ten, but about one magnetic run in fifty ended in another state."}, "notes": ["A learned potential took the relaxation's first steps, and DFT finished it. No distortion of lower symmetry was looked for, except any that an order of spins or orbitals brings, so the crystal may be unstable against one.", "The hull is built from a list of measured and predicted phases of these elements, in the same method. Most of those were relaxed by a learned potential and then loosely by DFT, which in a few left the potential's cell as it was.", "In our tests the cohesive energies of 22 transition metals missed by 0.4 eV per atom on average, and a compound carries its elements' errors in proportion.", "The states at the Fermi level are averaged over about 0.1 eV.", "A label such as Si1 counts that element's sites, in the structure's order.", "The formation energy is relative to ω-Zr (lower in r²SCAN than its usual form) and diamond Si."], "structure": {"cell": {"a": 6.112, "b": 3.624, "c": 9.214}, "sites": [["Zr", "4c", 0.1674, 0.25, 0.129], ["Si", "4c", 0.1279, 0.25, 0.4368], ["Si", "4c", 0.167, 0.25, 0.8243]], "relaxed_in": "r²SCAN", "before_relaxation": {"source": "a calculated one from the Alexandria database", "space_group": "Pnma", "cell": {"a": 6.122, "b": 3.638, "c": 9.193}, "sites": [["Zr", "4c", 0.166, 0.25, 0.128], ["Si", "4c", 0.1265, 0.25, 0.4366], ["Si", "4c", 0.1656, 0.25, 0.8222]]}}, "values": {"formation_energy_eV_per_atom": -0.593, "energy_above_hull_meV_per_atom": 64, "cohesive_energy_eV_per_atom": 5.6, "band_gap_eV": 0.0, "states_at_fermi_level_per_eV_per_atom": 0.13, "unenhanced_sommerfeld_coefficient_mJ_per_K2_per_mol_of_atoms": 0.31, "density_g_per_cm3": 4.8, "volume_Å3_per_atom": 17.01, "magnetic_order": "none", "dimensions_of_bonding": 3, "is_polar": false, "nearest_neighbours_Å": {"Si–Si": 2.43, "Zr–Si": 2.75}, "neighbours": {"Zr": "9 Si at 2.75 to 2.88 Å and 4 Zr at 3.62 Å [1 more Si at 3.35 Å]", "Si1": "4 Si (2 at 2.43 and 2 at 2.66 Å) and 4 Zr (2 at 2.83, 1 at 2.85 and 1 at 2.88 Å)", "Si2": "2 Si at 2.43 Å (96° apart) and 5 Zr (2 at 2.75, 2 at 2.77 and 1 at 2.81 Å)"}, "lowest_mixture_of_other_formulas": [{"formula": "ZrSi", "space_group": "Cmcm", "share_of_atoms": 0.667, "formation_energy_eV_per_atom": -0.98, "structure_is_from": "the Materials Project"}, {"formula": "Si", "share_of_atoms": 0.333}], "energy_above_that_mixture_meV_per_atom": 60}, "measured": ["Measured on ZrSi2 (Cmcm): band gap 0 eV (metallic, no gap).", "Measured on ZrSi2 (phase not stated): band gap 0 eV (metallic, no gap).", "Measured on ZrSi2 (phase not stated): density 4.88 g/cm³ (orthorhombic).", "Measured on ZrSi2 (orthorhombic, Cmcm): density 4.87 g/cm³.", "Measured on ZrSi2 (C49, Cmcm): formation enthalpy -159 kJ/mol (298 K).", "Measured on ZrSi2 (Cmcm): volume 16.79 Å³/atom (diffraction).", "Measured on ZrSi2 (Cmcm): volume 16.71 Å³/atom (diffraction)."], "notes_on_the_results": {"notes": ["The crystal lies 64 meV per atom above another structure of this formula, a measured one (COD 1532424) in space group Cmcm. That structure has a formation energy of −0.658 eV per atom and 16.8 Å³ per atom, and is listed with 6 atoms in its primitive cell. On its own mesh of k-points, that structure's gap is zero in r²SCAN.", "No lower state came from starting with parallel spins.", "It has no gap, as the valence and conduction bands overlap, by at least 0.69 eV."]}, "run_times": {"relaxation_and_ground_state": ["The learned potential PET-MAD, first guess at the structure, which DFT may not use (12 atoms): 17 s on 4 vCPUs (AMD EPYC).", "r²SCAN single point, 5 runs (12 atoms): from 6 s (48 k-points, spin-polarised) to 20 s (432 k-points) on 4 vCPUs, summing to 60 s.", "r²SCAN relaxation (12 atoms, 192 k-points, 7 steps): 11 s on 16 vCPUs (AMD EPYC).", "r²SCAN single point with band energies, 4 runs (12 atoms, 240 k-points): from 4 s (bands at 52 k-points) to 14 s (bands at 612 k-points) on 16 vCPUs (AMD EPYC), summing to 34 s.", "Together these used 17 vCPU-minutes."]}}